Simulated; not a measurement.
{"formula": "Ca2Pd6As3", "space_group": "P-62m", "property": "optical response and colour of a metal", "method": {"name": "r²SCAN", "program": "dft", "known_error": "In our tests on 21 metals, its reflectance near 633 nm missed the measured one by 4 percentage points in the median, but by 19 to 28 in copper, TiN and AuAl₂, and in an earlier test by 38 in VN."}, "notes": ["The spectrum is that of independent particles, without local fields or spin–orbit coupling. The free electrons' damping isn't calculated, but taken as 0.1 eV. The transitions between bands are smeared by 0.1 eV, and their lifetimes, which would smooth peaks and dips, are left out.", "A reflectance is a flat surface's at normal incidence, and the colour is that of its mirror reflection in daylight. They and ε are means over polarisations. The film is free-standing and has that mean ε, and the sunlight is AM1.5G. The sphere is far smaller than the wavelength, and a value for a range is a mean over photon energy.", "The lowest plasmon is taken as the first energy at which ε₁ rises through zero with an ε₂ under 2, or under 5 if that zero is sharp. The strongest peak of energy loss can lie far higher. Over 8 eV ε₁ often grazes zero, so the plasmon can be many eV wide, and another zero could have counted. Its energy hasn't been tested against measurement."], "values": {"unscreened_plasma_energy_of_free_electrons_eV": 2.89, "least_unscreened_plasma_energy_over_polarisations_eV": 2.63, "polarisation_of_plasmon_and_onset": "along c", "lowest_plasmon_eV": 11.38, "interband_onset_eV": null, "reflectance_percent": {"450 nm": 55, "550 nm": 54, "633 nm": 52, "650 nm": 52}, "permittivity_at_633_nm": {"ε1": 1.2, "ε2": 17}, "interband_ε2": {"0.5 eV": 38, "0.75 eV": 40, "1 eV": 25, "1.25 eV": 32, "1.5 eV": 26, "2 eV": 17, "3 eV": 11, "5 eV": 5.1}, "colour_CIELAB": {"L*": 78, "a*": 0, "b*": -1, "C*": 1}, "sunlight_absorbed_by_an_opaque_piece_percent": 45, "daylight_through_a_10_nm_film_percent": 25, "width_of_hyperbolic_range_eV": 0.0, "absorption_of_a_small_sphere_in_water_um2_per_um3": {"400 to 700 nm": 17, "700 to 1350 nm": 5.1}, "mean_interband_ε2_from_800_to_2500_nm": 31}, "structure": {"cell": {"a": 7.352, "c": 4.347}, "sites": [["Ca", "2c", "1/3", "2/3", 0], ["Pd", "3f", 0.2136, 0, 0], ["Pd", "3g", 0.7077, 0, 0.5], ["As", "3g", 0.373, 0, 0.5]], "relaxed_in": "r²SCAN", "starting_structure": "a calculated one from the Open Quantum Materials Database"}, "ground_state": {"method": "r²SCAN", "program": "dft", "energy_above_hull_meV_per_atom": 0, "magnetic_order": "none"}, "notes_on_the_results": {"notes": ["The free electrons' plasma energy is 2.89 eV (2.6 across c and 3.3 along c). The plasmon is given for light polarised along c, where the crystal conducts best. That polarisation's ε₁ first rises through zero at 0.95 eV, but with an ε₂ of 16 that is too damped to count as a plasmon. The lowest zero that is sharp, or has little loss, is the plasmon at 11.38 eV.", "Up to 8 eV, the mean ε₂ of the transitions between bands has local peaks of 41 at 0.6 eV and 4.8 at 7.2 eV. For light polarised along c, the ε₂ of the transitions between bands is already over 1 at 0.3 eV, the lowest energy that is looked at, so no onset is given. A clear window, in which it stays under 1 just above the plasmon, is looked for only where the plasmon lies under 5 eV.", "At 633 nm, by axis, ε is −3.1 + 18i across c and 9.7 + 16i along c. Depending on the polarisation, it reflects 55% across c and 45% along c, a contrast of 10 points.", "The absorption of a small sphere of it in water has no strong, clear peak between 0.5 and 5 eV, but rises to 63 μm² per μm³ by 5 eV. The sphere's plasmon needs ε₁ near −3.5 and a small ε₂.", "From 1.36 eV to 2.25 eV, ε₁ is negative for one polarisation and positive for another, and that is the widest of several such stretches. But to count as hyperbolic it has to be larger in size than ε₂ in both, and no such range is 0.05 eV wide. Within that stretch it comes nearest at 1.84 eV, where ε is −5.1 + 20i across c and 6.3 + 13i along c."]}, "run_times": {"this_property": ["r²SCAN single point with independent-particle optics (11 atoms, 360 k-points, 188 bands, k·p interpolation between the k-points): 2.3 min on 4 vCPUs (AMD EPYC)."]}}